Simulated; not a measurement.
{"formula": "Rb2Zn3O4", "space_group": "C2/c", "property": "effective masses", "method": {"name": "r²SCAN without spin–orbit coupling or phonons, as the bare bands' conductivity masses, averaged over each edge's carriers at 300 K", "program": "The DFT code and BoltzTraP2 26.3.1", "known_error": "In our tests against HSE06 with spin–orbit coupling, r²SCAN's mean masses were 8% off for the electrons of 12 semiconductors and 13% off for the holes of nine, which were mostly too light."}, "notes": ["A carrier's mass is the harmonic mean over directions.", "The distance to the next band is the least at one k-point, among the states within 0.1 eV of the edge.", "The remaining notes are on the crystal's structure and ground state.", "The gap of an oxide of Zn, Cd, In or tetravalent Sn in r²SCAN is often half the real one."], "structure": {"cell": {"a": 15.214, "b": 6.491, "c": 5.735, "beta": 101.25}, "sites": [["Rb", "8f", 0.1156, 0.1334, 0.5005], ["Zn", "4e", 0, 0.5162, 0.25], ["Zn", "8f", 0.1948, 0.3855, 0.0888], ["O", "8f", 0.0644, 0.3427, 0.0406], ["O", "8f", 0.2409, 0.3799, 0.7894]], "relaxed_in": "r²SCAN", "starting_structure": "a calculated one from the Materials Project"}, "values": {"electron_mass_mₑ": 0.31, "electron_masses_by_direction_mₑ": {"at 10° from [101]": 0.3, "across that direction": 0.32}, "electron_density_of_states_mass_mₑ": 0.3, "effective_density_of_conduction_states_at_300_K_per_cm3": 4.2e+18, "conduction_bottom_at": "Γ", "distance_to_the_next_conduction_band_eV": 2.87, "hole_mass_mₑ": 2.2, "hole_masses_by_direction_mₑ": {"at 8° from the normal to the bc plane": 1.7, "along b": 2.3, "at 8° from c": 3.1}, "hole_density_of_states_mass_mₑ": 2.5, "effective_density_of_valence_states_at_300_K_per_cm3": 9.9e+19, "valence_top_at": "Γ", "distance_to_the_next_valence_band_eV": 0.0}, "ground_state": {"method": "r²SCAN", "program": "dft", "energy_above_hull_meV_per_atom": 0, "magnetic_order": "none"}, "run_times": {"this_property": ["r²SCAN single point with band energies, 6 runs (18 atoms, 48 k-points): from 9 s (bands at 65 k-points) to 25 s (bands at 320 k-points) on 16 vCPUs (AMD EPYC), summing to 1.7 min.", "BoltzTraP2, band interpolation and Boltzmann transport (18 atoms, 4 bands, 686 irreducible k-points): 25 s on 4 vCPUs (AMD EPYC).", "Together these used 29 vCPU-minutes."]}}